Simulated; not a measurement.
{"formula": "CaEu2TaO6", "space_group": "P2_1/c", "property": "Mössbauer parameters", "of": {"nucleus": "151Eu"}, "method": {"name": "r²SCAN", "program": "dft", "known_error": "In our tests its isomer shifts missed 26 measured ones by 1.3 mm/s on average, of a range of 14."}, "notes": ["The parameters are for atoms at rest. Velocities are for the γ ray of 21.54 keV. The coupling is eQVzz, for the ground level's tabulated quadrupole moment Q of +903 mb (Stone, IAEA, INDC(NDS)-0833, 2021).", "The isomer shift is against EuF₃, from the density at the nucleus by a straight line that is fitted to the measured shifts of 26 sites. It spreads the shifts of Eu(II) about half as widely again as they are measured. For Eu(III) it has held only in oxides and a fluoride. Beside Cl and Br, r²SCAN left that ion partly divalent, and its shift 4 mm/s too low. We haven't compared this nucleus's calculated couplings with measured ones.", "Spin–orbit coupling is left out, which can move the gradients at and beside Eu and Ta. In our tests it moved some heavy elements' by next to nothing, and Bi's in Bi₂Se₃ by over half.", "The gradients are those of the magnetic state, whose order, uneven filling of the orbitals or slight distortion can give a site a gradient or an asymmetry that the structure's symmetry forbids.", "In a metal, Eu that is really trivalent or of intermediate valence can come out too nearly divalent, with a shift that is several mm/s too low.", "The remaining notes are on the crystal's structure and ground state.", "r²SCAN can make the volume of a compound of divalent Eu 5% too small. It also binds trivalent Eu too weakly, by about 0.6 eV for each Eu atom beyond its usual error, in our test against measurement.", "r²SCAN can choose the wrong magnetic order in a metal."], "caution": "The crystal's structure or ground state is in some doubt; see the notes after the results.", "values": {"sites": {"Eu": {"isomer_shift_mm_per_s": -5.9, "quadrupole_coupling_mm_per_s": null}}}, "structure": {"cell": {"a": 5.661, "b": 5.919, "c": 9.897, "beta": 124.55}, "sites": [["Ca", "2a", 0, 0, 0], ["Eu", "4e", 0.2319, 0.0555, 0.7456], ["Ta", "2d", 0.5, 0, 0.5], ["O", "4e", 0.1615, 0.1781, 0.449], ["O", "4e", 0.2604, 0.7189, 0.4331], ["O", "4e", 0.3832, 0.0499, 0.27]], "relaxed_in": "r²SCAN", "starting_structure": "a guess, made by putting other elements into another crystal's structure, and relaxing or resizing it with learned potentials"}, "ground_state": {"method": "r²SCAN", "program": "dft", "energy_above_hull_meV_per_atom": 0, "magnetic_order": "antiferromagnetic", "kind_of_order_is_decided_in_this_method": false}, "notes_on_the_results": {"notes": ["At Eu the calculation gives a quadrupole coupling eQVzz of −18.26 mm/s, from Vzz = −14.5 at 67° to its shortest bond (to O) and η = 0.41, with Vzz in 10²¹ V/m².", "No quadrupole coupling is given as a value, since the f shell isn't half full, and this calculation can't be relied on for which of its orbitals are filled.", "No hyperfine field is given, since in our tests at Eu and Gd its contact part was 3 to 8 times the whole measured field.", "The remaining notes are on the crystal's structure and ground state.", "Its Eu has a moment of about 6 μB, which marks it as trivalent, or nearly so. The real trivalent ion has no moment in its ground state, since its orbital moment, which is left out here, cancels its spin. r²SCAN also puts its one empty majority-spin 4f level at or just above the Fermi level, which closes any real gap or makes it far too narrow.", "The magnetic order is undecided, since the lowest states are too close to rank with confidence.", "r²SCAN puts europium's filled 4f states too high, which often closes a gap. In that functional the crystal's electrons nearly fill whole bands, so the real one may well be a semiconductor."]}, "run_times": {"this_property": ["r²SCAN single point with electric field gradients, 2 runs (20 atoms, spin-polarised): 2.8 min (336 k-points) and 12 min (672 k-points) on 16 vCPUs."]}}